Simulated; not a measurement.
{"formula": "AgCd2GaS4", "space_group": "Pmn2_1", "property": "an insulator's quasiparticle gap, with spin–orbit coupling", "method": {"name": "G₀W₀ with spin–orbit coupling, starting from the crystal as relaxed in r²SCAN", "program": "dft", "run_in": "G₀W₀ with spin–orbit coupling", "as_run": ["G₀W₀ from r²SCAN, by the DFT code, on the structure that r²SCAN relaxed in the DFT code, with the screening's full dependence on frequency and without phonons. Each band edge is then moved as spin–orbit coupling moves it in r²SCAN."], "by_quantity": ["band gap, least direct gap: G₀W₀ from r²SCAN, plus r²SCAN's shift by spin–orbit coupling"], "in_general": "One step of many-body perturbation theory corrects the band edges, usually r²SCAN's. With elements beyond Ni, each then moves as spin–orbit coupling moves it in r²SCAN. Excitons and phonons are left out. On 23 heavy-atom crystals it missed measured gaps by 0.2 eV on average and 0.9 at worst, mostly too wide. Beyond those, CsF's was 0.8 too narrow. Those tests extrapolated the basis, where this calculation takes the DFT code's correction for it, and their errors needn't hold where compact d or f levels form a band edge. The DFT code calculates the quasiparticle levels, and r²SCAN's with and without the coupling. Our own scripts extrapolate the first in k-points, apply the DFT code's correction for the incomplete basis, interpolate them onto the crystal's denser bands, and add the coupling's effect.", "caveats": ["No parameter was fitted to measurement, but r²SCAN is G₀W₀'s usual start here because it came nearest to measured gaps in tests, which may have included this crystal."]}, "notes": ["G₀W₀ from r²SCAN, by the DFT code, on the structure that r²SCAN relaxed in the DFT code, with the screening's full dependence on frequency and without phonons. Each band edge is then moved as spin–orbit coupling moves it in r²SCAN."], "caution": "Some of these results are doubtful; see the notes after them.", "values": {"band_gap_by_G₀W₀_plus_r²SCAN's_shift_by_spin–orbit_coupling_in_eV": 2.58, "least_direct_gap_by_G₀W₀_plus_r²SCAN's_shift_by_spin–orbit_coupling_in_eV": 2.58, "excess_of_the_least_direct_gap_over_the_band_gap_by_G₀W₀_plus_r²SCAN's_shift_by_spin–orbit_coupling_in_eV": 0}, "structure": {"cell": {"a": 8.178, "b": 6.926, "c": 6.631}, "sites": [["Ag", "2a", 0, 0.1596, 0], ["Cd", "4b", 0.2472, 0.3239, 0.496], ["Ga", "2a", 0, 0.8228, 0.4998], ["S", "2a", 0, 0.1338, 0.6146], ["S", "2a", 0, 0.8201, 0.1557], ["S", "4b", 0.2324, 0.6749, 0.6125]], "relaxed_in": "r²SCAN", "starting_structure": "a measured one from the Crystallography Open Database"}, "notes_on_the_results": {"notes": ["Band gap in G₀W₀, with spin–orbit coupling: 2.58 eV, direct, at Γ. Without the coupling the band gap is 2.59 eV. The steps and the error that follow are of that gap.", "In r²SCAN, G₀W₀'s two edge states lie 1.59 eV apart. With bare exact exchange in place of r²SCAN's exchange and correlation they would lie 8.5 eV apart, so screening takes back 5.9 eV. The quasiparticles' weights Z are 0.76 at the top and 0.80 at the bottom.", "Convergence: 16 k-points, with the screening and the empty bands cut off at 100 eV, give an unconverged 2.21 eV between the final edge states. Extrapolating the mesh, from 8 and 16 points, changes that by +0.07 eV. The DFT code's own correction for the incomplete basis, taken from two further runs on that finer mesh, one without it and one with it and with the program's own choice of bands and screening cutoff, changes those states' separation by +0.31 eV. The numerical error is about ±0.26 eV, mostly from the basis. That error's share from the basis isn't measured for this crystal, but is taken as 40% of the correction, and at least 0.25 eV.", "The compact d levels of Ag converge very slowly with the basis in GW, so where they form a band edge, the gap rests on the DFT code's correction for that basis, and may be off by a few tenths of an eV."], "on_the_method": {"caveats": ["The compact d levels of Ag converge very slowly with the basis in GW, so where they form a band edge, the gap rests on the DFT code's correction for that basis, and may be off by a few tenths of an eV.", "The numerical error is about ±0.26 eV, mostly from the basis. That error's share from the basis isn't measured for this crystal, but is taken as 40% of the correction, and at least 0.25 eV."], "uncertainty_of_the_calculation": {"band gap": "0.26 eV"}}}, "run_times": {"this_calculation": ["G₀W₀@r²SCAN quasiparticle energies with their ground state (16 atoms, 8 k-points, 949 bands, 100 eV screening cutoff): 89 s on 4 vCPUs (Intel Xeon).", "G₀W₀@r²SCAN quasiparticle energies with their ground state (16 atoms, 16 k-points, 949 bands, 100 eV screening cutoff): 2.5 min on 16 vCPUs (Intel Xeon).", "G₀W₀@r²SCAN quasiparticle energies without the basis correction, with their ground state (16 atoms, 16 k-points, 949 bands, 100 eV screening cutoff): 2.1 min on 4 vCPUs (Intel Xeon).", "G₀W₀@r²SCAN quasiparticle energies with the basis correction, with their ground state (16 atoms, 16 k-points, 569 bands, 101 eV screening cutoff): 1.8 min on 4 vCPUs (Intel Xeon).", "r²SCAN single point with band energies (16 atoms, 36 k-points, bands at 2 k-points): 20 s on 4 vCPUs (Intel Xeon).", "r²SCAN+SOC single point with band energies (16 atoms, 36 k-points, with a search for the band edges over many further k-points): 41 s on 16 vCPUs (Intel Xeon).", "Together these used 75 vCPU-minutes."]}}